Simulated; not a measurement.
{"formula": "Bi2NiMnO6", "space_group": "C2/c", "property": "spontaneous polarisation and its reversal", "method": {"name": "the symmetry of the structure as r²SCAN+U (U = 2.4 eV on Ni and 1.7 eV on Mn) relaxed it, within 0.03 Å", "program": "dft", "known_error": "A shallow polar well can be lost in this method, as that of SbSI, a real ferroelectric, was in our tests."}, "notes": ["The values leave out spin–orbit coupling.", "The remaining notes are on the crystal's structure and ground state.", "In our tests on oxides, the gap in r²SCAN with a U missed measured ones by 0.5 eV on average, and was about as often too wide as too narrow.", "r²SCAN+U can choose the wrong magnetic order, or give one to a crystal that really has none."], "structure": {"cell": {"a": 9.479, "b": 5.432, "c": 9.583, "beta": 107.8}, "sites": [["Bi", "8f", 0.1324, 0.2206, 0.6248], ["Ni", "4e", 0, 0.2379, 0.25], ["Mn", "4c", 0.25, 0.25, 0], ["O", "8f", 0.0912, 0.1938, 0.0819], ["O", "8f", 0.1512, 0.0382, 0.8426], ["O", "8f", 0.1604, 0.4648, 0.3862]], "relaxed_in": "r²SCAN+U (U = 2.4 eV on Ni and 1.7 eV on Mn)", "starting_structure": "a calculated one from the Materials Project"}, "values": {"spontaneous_polarisation_μC_per_cm2": 0}, "ground_state": {"method": "r²SCAN+U", "program": "dft", "energy_above_hull_meV_per_atom": 15, "magnetic_order": "ferromagnetic"}, "notes_on_the_results": {"notes": ["The polar starting structure relaxes into one that isn't polar, and so has nothing to reverse.", "The remaining notes are on the crystal's structure and ground state.", "The crystal's relaxation began in space group C2 with 20 atoms in the primitive cell, and ended within 0.03 Å of the higher symmetry of space group C2/c."]}}